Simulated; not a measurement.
{"formula": "Nb2S9", "space_group": "P-1", "property": "point defect", "of": {"defect": "O on S's site", "site": ["S", "2i", 0.4398, 0.7371, 0.8947]}, "method": {"name": "HSE06 supercell at one k-point, with the atoms held where r²SCAN+rVV10 left them after a search in PBEsol, and corrected for its size", "program": "VASP 6.6.1, with our DFT code for the band gap and the permittivities, and pydefect 0.10.1 for the correction"}, "notes": ["An electron that might trap itself beside it wasn't sought. Only the nearest neighbours are listed, so longer bonds may be left out.", "The remaining notes are on the crystal's structure and ground state.", "The gap in r²SCAN+rVV10 is typically 20 to 30% too narrow, by our tests."], "caution": "Some of these results are doubtful; see the notes after them.", "values": {"host_band_gap_eV": 2.04, "stable_charges": null, "transition_levels": [{"charges": "0/-1", "above_valence_band_eV": null, "below_conduction_band_eV": null}, {"charges": "-1/-2", "above_valence_band_eV": null, "below_conduction_band_eV": null}]}, "structure": {"cell": {"a": 7.793, "b": 8.143, "c": 7.886, "alpha": 98.66, "beta": 91.12, "gamma": 94.31}, "sites": [["Nb", "2i", 0.0921, 0.1371, 0.1006], ["Nb", "2i", 0.4133, 0.3958, 0.3591], ["S", "2i", 0.0087, 0.5847, 0.7934], ["S", "2i", 0.0323, 0.8592, 0.1928], ["S", "2i", 0.0916, 0.3104, 0.4102], ["S", "2i", 0.1781, 0.0031, 0.8114], ["S", "2i", 0.2301, 0.4304, 0.084], ["S", "2i", 0.3503, 0.6933, 0.4632], ["S", "2i", 0.3978, 0.0927, 0.2061], ["S", "2i", 0.4258, 0.3343, 0.6635], ["S", "2i", 0.4398, 0.7371, 0.8947]], "relaxed_in": "r²SCAN+rVV10", "starting_structure": "a guess, made by putting other elements into another crystal's structure, and relaxing or resizing it with learned potentials"}, "ground_state": {"method": "r²SCAN+rVV10", "program": "our DFT code", "energy_above_hull_meV_per_atom": 26, "magnetic_order": "none"}, "notes_on_the_results": {"notes": ["Charges from +2 to −2 were calculated, in a supercell of 66 atoms whose images lie 11.2 Å apart. There, at one mean-value k-point, away from Γ, VASP relaxed 18 defect structures with PBEsol, and then, with r²SCAN+rVV10, the best at each charge that the defect held. A relaxation stops, often at its first step in the second functional, once it is predicted to gain under 4 meV more in the first or 8 meV in the second, and that gain is counted. One that runs out of steps may have up to 50 meV left. The size correction (after Kumagai and Oba) uses a static permittivity of 5.3 to 9.1 by axis. Of three sites it is on the one that is lowest at a charge of 0, by 0.06 and 0.07 eV in PBEsol. Its other charges were started only there, and on another site its levels may differ. Of the nine sites that S has, only three were calculated.", "VASP then ran HSE06 on four of the defect's structures and on the perfect cell, with the atoms held. Those are the states that were stable in r²SCAN or might become so, and the hybrid hasn't tested any other charge. The valence-band top is the perfect cell's highest level, moved by r²SCAN's step from its k-point to the true top, and the gap of 2.0 eV is HSE06's by our DFT code.", "The study in r²SCAN has these doubts. At a charge of −1, but for the move of the conduction-band bottom to HSE06's, electrons are bound hardly more deeply than in the perfect crystal, if at all, and may lie on the host. So that charge isn't counted. Whether a charge more negative than 0 is stable isn't known, since that turns on an energy that this method can't give. The hybrid ran only on its structures, so a level beside a charge of −1 isn't settled here either.", "As the Fermi level rises through the gap, the defect's charge seems to go from 0 to −1, then −2. (0/−1) isn't settled, and came out 1.48 eV above the valence-band top and 0.57 eV below the conduction-band bottom. (−1/−2) isn't settled, and came out 1.50 eV above the valence-band top and 0.54 eV below the conduction-band bottom. No positive state was found to be stable in the gap (though the crossing (+1/0) lies only 0.02 eV inside the valence band).", "Counting from the valence-band top, the study from r²SCAN+rVV10's energies, in the same gap, has (0/−1) at 1.25 eV; (−1/−2) at 1.31 eV. Not all of that study's levels are settled.", "At a charge of 0, it has 1 S at 1.67 Å and 1 Nb at 2.07 Å, where S had 1 S at 2.06 Å and 1 Nb at 2.47 Å, and lies 0.4 Å off the site. At a charge of −1, with one unpaired electron and 76% of the atoms' spin on two S, it has 1 S at 1.67 Å and 1 Nb at 2.07 Å, where S had 1 S at 2.06 Å and 1 Nb at 2.47 Å, and lies 0.4 Å off the site. At a charge of −2, it has 1 S at 1.65 Å and 1 Nb at 2.07 Å, where S had 1 S at 2.06 Å and 1 Nb at 2.47 Å, and lies 0.4 Å off the site, and one S atom has moved 0.7 Å off its site.", "At a charge of +1, HSE06 leaves a force of 1.2 eV/Å, net of any in the perfect cell, on an atom of a localised state that misses being stable by 0.02 eV, so that state might gain up to some tenths of an eV by relaxing."], "on_the_method": {"known_error": "This sort of defect wasn't checked systematically, but donors' levels deeper than 0.1 eV were 0.3 eV from measured ones on average, and anion vacancies' 0.5 eV."}}, "run_times": {"this_property": ["Our DFT code, r²SCAN single point (22 atoms, 3×3×3 k-mesh): 8 s on 4 vCPUs (AMD EPYC).", "Our DFT code, r²SCAN single point (22 atoms, 90 k-points): 12 s on 16 vCPUs (AMD EPYC).", "Our DFT code, r²SCAN single point with band energies, 3 runs (22 atoms, 3×3×3 k-mesh): from 7 s (bands at 15 k-points) to 18 s (bands at 107 k-points) on 16 vCPUs (AMD EPYC), summing to 35 s.", "Our DFT code, HSE06 single point with band energies (22 atoms, 36 k-points, bands at 3 k-points): 4.4 min on 32 vCPUs (AMD EPYC).", "Our DFT code, r²SCAN single point with band energies (22 atoms, 48 k-points, bands at 4 k-points): 10 s on 16 vCPUs (AMD EPYC).", "Our DFT code, r²SCAN DFPT Γ-point phonons, permittivity and Born charges with their ground state (22 atoms, 48 k-points, further k-points of its own for the field's response): 2.6 min on 16 vCPUs (AMD EPYC).", "pydefect, finite-size charge corrections, 19 runs: 2 to 4 s each on 4 vCPUs (AMD EPYC), summing to 54 s.", "Its runs, timed or not, include those on the perfect crystal, and the semilocal search for the defect's structures."]}}